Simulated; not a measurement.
{"formula": "CaAlSiN3", "space_group": "Cc", "property": "relaxed structure and ground state", "method": {"name": "vdW-DF2", "program": "VASP 6.6.1", "in_general": "The crystal is relaxed with density functional theory in VASP, a plane-wave PAW code, using vdW-DF2, a nonlocal van der Waals functional, with spin. DFT starts from a learned potential's guess (PET-MAD or PET-OMat) where that lies near the starting structure, and from the starting structure too where the guess goes far. A few collinear magnetic orders are tried wherever a moment survives, and the relaxation keeps the starting symmetry unless such an order lowers it. All this is at 0 K, for perfectly ordered crystals, without zero-point energy, spin–orbit coupling or a Hubbard U. VASP gives the energies, forces and stresses, and our own optimiser moves the atoms and the cell, with the stress corrected for the finite cutoff.", "caveats": ["Al and Si are usually mixed on one site. Here they are ordered, in Cc."]}, "values": {"volume_Å3_per_atom": 12.23, "density_g_per_cm3": 3.1, "formation_energy_eV_per_atom": -1.408, "band_gap_eV": 3.4, "least_direct_gap_eV": 3.43, "magnetic_order": "none"}, "structure": {"cell": {"a": 9.977, "b": 5.739, "c": 5.125, "beta": 90.08}, "sites": [["Ca", "4a", 0, 0.1839, 0], ["Al", "4a", 0.1758, 0.3413, 0.4678], ["Si", "4a", 0.3279, 0.1571, 0.9736], ["N", "4a", -0.0056, 0.2503, 0.511], ["N", "4a", 0.2149, 0.359, 0.1047], ["N", "4a", 0.293, 0.1171, 0.6306]], "relaxed_in": "vdW-DF2", "starting_structure": "a guess, made by putting its elements into the structure of NaSi2N3 from the Materials Project", "before_relaxation": {"space_group": "Cc", "cell": {"a": 9.791, "b": 5.683, "c": 5.047, "beta": 90}, "sites": [["Ca", "4a", 0, 0.1641, 0], ["Al", "4a", 0.1707, 0.3461, 0.4715], ["Si", "4a", 0.3293, 0.1539, 0.9715], ["N", "4a", 0, 0.2733, 0.5141], ["N", "4a", 0.2191, 0.3747, 0.124], ["N", "4a", 0.2809, 0.1253, 0.624]]}}, "notes_on_the_results": {"notes": ["Relaxed CaAlSiN₃: space group Cc, 12 atoms in the primitive cell, 12.23 Å³ per atom, 3.10 g/cm³", "Neighbours: Ca has 5 N at 2.43 to 2.65 Å [1 more N at 3.25 Å]. Al has 4 N (3 at 1.90 and 1 at 1.93 Å) [AlN₄ tetrahedron, angles 106 to 114°]. Si has 4 N (2 at 1.75, 1 at 1.80 and 1 at 1.81 Å) [SiN₄ tetrahedron, angles 106 to 114°]. N1 has 1 Si at 1.75 Å, 1 Al at 1.90 Å (Si–N–Al 144°) and 3 Ca (1 at 2.49, 1 at 2.54 and 1 at 2.65 Å). N2 has 1 Si at 1.75 Å, 2 Al at 1.90 Å and 1 Ca at 2.43 Å. N3 has 2 Si at 1.80 and 1.81 Å, 1 Al at 1.93 Å and 1 Ca at 2.45 Å. The shortest Ca–Al distance is 3.10 Å, Ca–Si 3.11 Å, Si–Si 3.13 Å, Al–Si 3.14 Å, Al–Al 3.14 Å and Ca–Ca 3.32 Å.", "Formation energy: −1.408 eV per atom, from fcc Ca (space group Fm-3m), fcc Al (space group Fm-3m), Si (space group Fd-3m) and N₂ molecules.", "Magnetism: no moments survive from a start with parallel spins.", "Band gap (vdW-DF2): 3.40 eV, indirect, from a point near k = (0.01, 0, 0.17) to Γ. At their nearest, the two edges' k-points lie 0.21 Å⁻¹ apart. The least direct gap is 3.43 eV, at Γ. Here k is in the reciprocal axes of the conventional cell."]}, "run_times": {"this_calculation": ["The learned potential PET-MAD, first guess at the structure, which DFT may not use (12 atoms): 11 s on 4 vCPUs (AMD EPYC).", "VASP, vdW-DF2 single point, 2 runs (12 atoms): 34 s (36 k-points, spin-polarised, light settings) and 81 s (144 k-points) on 16 vCPUs.", "The learned potential PET-OMat, finite-difference Hessian to precondition DFT's relaxation (12 atoms): 18 s on 4 vCPUs (Intel Xeon).", "VASP, vdW-DF2 relaxation (12 atoms, 36 k-points, 4 steps): 94 s on 16 vCPUs (AMD EPYC).", "VASP, vdW-DF2 single point with band energies (12 atoms, 72 k-points, bands at 137 k-points): 1.7 min on 16 vCPUs (AMD EPYC).", "Together these used 85 vCPU-minutes."]}}